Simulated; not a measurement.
{"material": "amorphous Zr₀.₆Ta₀.₄O₂.₂ on GaN", "family": "amorphous insulators on GaN and silicon carbide", "design": {"channel": "GaN", "host": "Zr", "guest": "Ta", "share": 0.4, "nitrogen": 0}, "what": "one periodic stack of amorphous Zr₀.₆Ta₀.₄O₂.₂ and GaN(0001), with two interfaces", "formula": "Ga120Ta12Zr18H18N120O75", "method": "Quenched from the melt with the learned potential PET-MAD, and partly relaxed in r²SCAN with the channel's inner planes held. The barriers use this stack's line-up, HSE06 edges for the channel, and dielectric-dependent PBE0 edges for the vibrating glass. The channel is two mirrored halves, whose backs are capped with hydrogen and face each other across a gap.", "check_against_measurements": {"summary": "Barriers for holes were compared with 18 photoemission values from three groups, mostly of simple oxides on GaN. A change of insulator within one group's values was 0.63 eV off, against 1.03 eV for predicting no change, but among the metal oxides alone it was hardly better than predicting no change. Barriers for electrons failed the same check (1.6 eV off, no better than no change), and oxynitrides, the interface's own dipole and the other properties are unchecked.", "properties": {"barrier for holes": {"bar": "missed, with an error in a change of 0.63 eV, where 0.5 was allowed and predicting no change gives 1.03", "least_change_taken_as_resolved": "0.65 eV"}}, "failed": {"barrier for electrons": "an error in a change of 1.63 eV, against a bar of 0.50 and 1.60 for predicting no change"}}, "known_limit": "Against 12 measured cases on GaN and SiC, ten of this method's conduction edges were within about 0.8 eV, as often high as low. MgO's was about 3 eV too low, and that of an oxide of Al and Ti 1.5 eV too high. So a change in the barrier for electrons between insulators was no better than predicting none.", "caveats": ["By our own rule, a cell is partly crystallised if its cations' strongest Bragg peak is over half a perfect crystal's. Glassy ones have 0.15 to 0.4 of it, and some lie between.", "The hybrid's gaps of these glasses can miss those of real films by about 2 eV either way. Silica's is 9.9 eV against a measured 8.9 (Afanas'ev and Stesmans, 2000), and MgO's barriers on GaN are 2.3 eV for holes and 0.1 for electrons, against a measured 1.2 and 2.8 (Supardan and colleagues, 2019)."], "against_photoemission": "This very pair wasn't compared. In the check's ZrO₂ on GaN, the insulator's conduction edge over the channel's valence edge is 0.32 eV below one group's measured value, and the barrier for holes is 0.75 eV above one group's measured value. This design may miss by another amount.", "quench_ps": 13.8, "partly_crystallised": false, "strongest_bragg_peak_of_the_cations": 0.305, "barriers_ev": {"electrons": 1.032, "holes": 1.301}, "r2scan_gap_at_one_k_point_ev": 2.374, "largest_force_left_ev_angstrom": 0.198, "structure_from_learned_potential": {"lattice_angstrom": [[9.567, 5.524, 0.0], [-9.567, 5.524, 0.0], [0.0, 0.0, 44.201]], "sites_fractional": [["Ga", 0.001, 0.5023, 0.6354], ["Ga", 0.1702, 0.8369, 0.636], ["Ga", 0.0002, 0.0017, 0.6333], ["Ga", 0.1661, 0.335, 0.633], ["Ga", 0.3308, 0.6666, 0.6338], ["Ga", 0.3386, 0.1729, 0.6339], ["Ga", 0.5022, 0.5064, 0.6342], ["Ga", 0.666, 0.839, 0.6312], ["Ga", 0.4994, 0.0043, 0.6346], ["Ga", 0.6693, 0.3386, 0.6353], ["Ga", 0.8352, 0.6761, 0.6339], ["Ga", 0.834, 0.1686, 0.6357], ["N", 0.1649, 0.6684, 0.6202], ["N", 0.3342, 0.0039, 0.6201], ["N", 0.1701, 0.1697, 0.6202], ["N", 0.3333, 0.5006, 0.6197], ["N", 0.495, 0.8357, 0.6199], ["N", 0.5053, 0.3412, 0.6201], ["N", 0.6669, 0.6716, 0.6186], ["N", 0.835, 0.005, 0.6193], ["N", 0.6687, 0.1704, 0.6207], ["N", 0.8352, 0.5065, 0.6214], ["N", 0.0056, 0.8383, 0.6202], ["N", 0.9985, 0.3344, 0.6199], ["Ga", 0.166, 0.6668, 0.5763], ["Ga", 0.3332, 0.0001, 0.5762], ["Ga", 0.1676, 0.1671, 0.5759], ["Ga", 0.3336, 0.5001, 0.5758], ["Ga", 0.4986, 0.8336, 0.5757], ["Ga", 0.5012, 0.3346, 0.5761], ["Ga", 0.6666, 0.6667, 0.5753], ["Ga", 0.8339, 0.0014, 0.5755], ["Ga", 0.6672, 0.1672, 0.5764], ["Ga", 0.8336, 0.5007, 0.5766], ["Ga", 0.0013, 0.8339, 0.5761], ["Ga", 0.9993, 0.3333, 0.576], ["N", 0.0, 0.5, 0.5615], ["N", 0.1667, 0.8333, 0.5615], ["N", 0.0, 0.0, 0.5615], ["N", 0.1667, 0.3333, 0.5615], ["N", 0.3333, 0.6667, 0.5615], ["N", 0.3333, 0.1667, 0.5615], ["N", 0.5, 0.5, 0.5615], ["N", 0.6667, 0.8333, 0.5615], ["N", 0.5, 0.0, 0.5615], ["N", 0.6667, 0.3333, 0.5615], ["N", 0.8333, 0.6667, 0.5615], ["N", 0.8333, 0.1667, 0.5615], ["Ga", 0.0, 0.5, 0.5173], ["Ga", 0.1667, 0.8333, 0.5173], ["Ga", 0.0, 0.0, 0.5173], ["Ga", 0.1667, 0.3333, 0.5173], ["Ga", 0.3333, 0.6667, 0.5173], ["Ga", 0.3333, 0.1667, 0.5173], ["Ga", 0.5, 0.5, 0.5173], ["Ga", 0.6667, 0.8333, 0.5173], ["Ga", 0.5, 0.0, 0.5173], ["Ga", 0.6667, 0.3333, 0.5173], ["Ga", 0.8333, 0.6667, 0.5173], ["Ga", 0.8333, 0.1667, 0.5173], ["N", 0.1667, 0.6667, 0.5028], ["N", 0.3333, 1.0, 0.5028], ["N", 0.1667, 0.1667, 0.5028], ["N", 0.3333, 0.5, 0.5028], ["N", 0.5, 0.8333, 0.5028], ["N", 0.5, 0.3333, 0.5028], ["N", 0.6667, 0.6667, 0.5028], ["N", 0.8333, 1.0, 0.5028], ["N", 0.6667, 0.1667, 0.5028], ["N", 0.8333, 0.5, 0.5028], ["N", 0.0, 0.8333, 0.5028], ["N", 1.0, 0.3333, 0.5028], ["Ga", 0.1667, 0.6667, 0.4585], ["Ga", 0.3333, 1.0, 0.4585], ["Ga", 0.1667, 0.1667, 0.4585], ["Ga", 0.3333, 0.5, 0.4585], ["Ga", 0.5, 0.8333, 0.4585], ["Ga", 0.5, 0.3333, 0.4585], ["Ga", 0.6667, 0.6667, 0.4585], ["Ga", 0.8333, 1.0, 0.4585], ["Ga", 0.6667, 0.1667, 0.4585], ["Ga", 0.8333, 0.5, 0.4585], ["Ga", 0.0, 0.8333, 0.4585], ["Ga", 1.0, 0.3333, 0.4585], ["N", 0.0, 0.5, 0.444], ["N", 0.1667, 0.8333, 0.444], ["N", 0.0, 0.0, 0.444], ["N", 0.1667, 0.3333, 0.444], ["N", 0.3333, 0.6667, 0.444], ["N", 0.3333, 0.1667, 0.444], ["N", 0.5, 0.5, 0.444], ["N", 0.6667, 0.8333, 0.444], ["N", 0.5, 0.0, 0.444], ["N", 0.6667, 0.3333, 0.444], ["N", 0.8333, 0.6667, 0.444], ["N", 0.8333, 0.1667, 0.444], ["Ga", 0.0, 0.5, 0.3997], ["Ga", 0.1667, 0.8333, 0.3997], ["Ga", 0.0, 0.0, 0.3997], ["Ga", 0.1667, 0.3333, 0.3997], ["Ga", 0.3333, 0.6667, 0.3997], ["Ga", 0.3333, 0.1667, 0.3997], ["Ga", 0.5, 0.5, 0.3997], ["Ga", 0.6667, 0.8333, 0.3997], ["Ga", 0.5, 0.0, 0.3997], ["Ga", 0.6667, 0.3333, 0.3997], ["Ga", 0.8333, 0.6667, 0.3997], ["Ga", 0.8333, 0.1667, 0.3997], ["N", 0.1667, 0.6667, 0.3853], ["N", 0.3333, 1.0, 0.3853], ["N", 0.1667, 0.1667, 0.3853], ["N", 0.3333, 0.5, 0.3853], ["N", 0.5, 0.8333, 0.3853], ["N", 0.5, 0.3333, 0.3853], ["N", 0.6667, 0.6667, 0.3853], ["N", 0.8333, 1.0, 0.3853], ["N", 0.6667, 0.1667, 0.3853], ["N", 0.8333, 0.5, 0.3853], ["N", 0.0, 0.8333, 0.3853], ["N", 1.0, 0.3333, 0.3853], ["H", 0.3333, 1.0, 0.3622], ["H", 0.1667, 0.1667, 0.3622], ["H", 0.3333, 0.5, 0.3622], ["H", 0.5, 0.8333, 0.3622], ["H", 0.6667, 0.6667, 0.3622], ["H", 0.6667, 0.1667, 0.3622], ["H", 0.8333, 0.5, 0.3622], ["H", 0.0, 0.8333, 0.3622], ["H", 1.0, 0.3333, 0.3622], ["Ga", 0.0039, 0.5045, 0.0006], ["Ga", 0.1739, 0.8342, 0.0003], ["Ga", 0.0039, 0.0025, 0.9999], ["Ga", 0.1726, 0.333, 0.0017], ["Ga", 0.3329, 0.6632, 0.0018], ["Ga", 0.3393, 0.1688, 0.0012], ["Ga", 0.5023, 0.5005, 0.9997], ["Ga", 0.6691, 0.8334, 0.0001], ["Ga", 0.5036, 0.0011, 0.9988], ["Ga", 0.668, 0.3355, 0.9982], ["Ga", 0.8377, 0.6687, 0.9994], ["Ga", 0.834, 0.1686, 0.0007], ["N", 0.1689, 0.6661, 0.0159], ["N", 0.3385, 0.0019, 0.0145], ["N", 0.1703, 0.165, 0.015], ["N", 0.3382, 0.4998, 0.0155], ["N", 0.5014, 0.8326, 0.014], ["N", 0.5055, 0.3376, 0.015], ["N", 0.6699, 0.6668, 0.0142], ["N", 0.8344, 0.0014, 0.0142], ["N", 0.6682, 0.1707, 0.0145], ["N", 0.835, 0.501, 0.0136], ["N", 0.0053, 0.8344, 0.0139], ["N", 0.0032, 0.3358, 0.0146], ["Ga", 0.1667, 0.6664, 0.0593], ["Ga", 0.3344, 0.0002, 0.0585], ["Ga", 0.1671, 0.1661, 0.0589], ["Ga", 0.3344, 0.4999, 0.0592], ["Ga", 0.5005, 0.8338, 0.0584], ["Ga", 0.5015, 0.3344, 0.0587], ["Ga", 0.667, 0.6663, 0.0584], ["Ga", 0.8335, 0.0003, 0.0585], ["Ga", 0.6666, 0.1676, 0.0583], ["Ga", 0.8331, 0.4997, 0.0582], ["Ga", 0.0008, 0.8333, 0.0583], ["Ga", 0.0003, 0.3339, 0.0586], ["N", 0.0, 0.5, 0.0732], ["N", 0.1667, 0.8333, 0.0732], ["N", 0.0, 0.0, 0.0732], ["N", 0.1667, 0.3333, 0.0732], ["N", 0.3333, 0.6667, 0.0732], ["N", 0.3333, 0.1667, 0.0732], ["N", 0.5, 0.5, 0.0732], ["N", 0.6667, 0.8333, 0.0732], ["N", 0.5, 0.0, 0.0732], ["N", 0.6667, 0.3333, 0.0732], ["N", 0.8333, 0.6667, 0.0732], ["N", 0.8333, 0.1667, 0.0732], ["Ga", 0.0, 0.5, 0.1175], ["Ga", 0.1667, 0.8333, 0.1175], ["Ga", 0.0, 0.0, 0.1175], ["Ga", 0.1667, 0.3333, 0.1175], ["Ga", 0.3333, 0.6667, 0.1175], ["Ga", 0.3333, 0.1667, 0.1175], ["Ga", 0.5, 0.5, 0.1175], ["Ga", 0.6667, 0.8333, 0.1175], ["Ga", 0.5, 0.0, 0.1175], ["Ga", 0.6667, 0.3333, 0.1175], ["Ga", 0.8333, 0.6667, 0.1175], ["Ga", 0.8333, 0.1667, 0.1175], ["N", 0.1667, 0.6667, 0.132], ["N", 0.3333, 1.0, 0.132], ["N", 0.1667, 0.1667, 0.132], ["N", 0.3333, 0.5, 0.132], ["N", 0.5, 0.8333, 0.132], ["N", 0.5, 0.3333, 0.132], ["N", 0.6667, 0.6667, 0.132], ["N", 0.8333, 1.0, 0.132], ["N", 0.6667, 0.1667, 0.132], ["N", 0.8333, 0.5, 0.132], ["N", 0.0, 0.8333, 0.132], ["N", 1.0, 0.3333, 0.132], ["Ga", 0.1667, 0.6667, 0.1763], ["Ga", 0.3333, 1.0, 0.1763], ["Ga", 0.1667, 0.1667, 0.1763], ["Ga", 0.3333, 0.5, 0.1763], ["Ga", 0.5, 0.8333, 0.1763], ["Ga", 0.5, 0.3333, 0.1763], ["Ga", 0.6667, 0.6667, 0.1763], ["Ga", 0.8333, 1.0, 0.1763], ["Ga", 0.6667, 0.1667, 0.1763], ["Ga", 0.8333, 0.5, 0.1763], ["Ga", 0.0, 0.8333, 0.1763], ["Ga", 1.0, 0.3333, 0.1763], ["N", 0.0, 0.5, 0.1908], ["N", 0.1667, 0.8333, 0.1908], ["N", 0.0, 0.0, 0.1908], ["N", 0.1667, 0.3333, 0.1908], ["N", 0.3333, 0.6667, 0.1908], ["N", 0.3333, 0.1667, 0.1908], ["N", 0.5, 0.5, 0.1908], ["N", 0.6667, 0.8333, 0.1908], ["N", 0.5, 0.0, 0.1908], ["N", 0.6667, 0.3333, 0.1908], ["N", 0.8333, 0.6667, 0.1908], ["N", 0.8333, 0.1667, 0.1908], ["Ga", 0.0, 0.5, 0.235], ["Ga", 0.1667, 0.8333, 0.235], ["Ga", 0.0, 0.0, 0.235], ["Ga", 0.1667, 0.3333, 0.235], ["Ga", 0.3333, 0.6667, 0.235], ["Ga", 0.3333, 0.1667, 0.235], ["Ga", 0.5, 0.5, 0.235], ["Ga", 0.6667, 0.8333, 0.235], ["Ga", 0.5, 0.0, 0.235], ["Ga", 0.6667, 0.3333, 0.235], ["Ga", 0.8333, 0.6667, 0.235], ["Ga", 0.8333, 0.1667, 0.235], ["N", 0.1667, 0.6667, 0.2495], ["N", 0.3333, 1.0, 0.2495], ["N", 0.1667, 0.1667, 0.2495], ["N", 0.3333, 0.5, 0.2495], ["N", 0.5, 0.8333, 0.2495], ["N", 0.5, 0.3333, 0.2495], ["N", 0.6667, 0.6667, 0.2495], ["N", 0.8333, 1.0, 0.2495], ["N", 0.6667, 0.1667, 0.2495], ["N", 0.8333, 0.5, 0.2495], ["N", 0.0, 0.8333, 0.2495], ["N", 1.0, 0.3333, 0.2495], ["H", 0.3333, 1.0, 0.2726], ["H", 0.1667, 0.1667, 0.2726], ["H", 0.3333, 0.5, 0.2726], ["H", 0.5, 0.8333, 0.2726], ["H", 0.6667, 0.6667, 0.2726], ["H", 0.6667, 0.1667, 0.2726], ["H", 0.8333, 0.5, 0.2726], ["H", 0.0, 0.8333, 0.2726], ["H", 1.0, 0.3333, 0.2726], ["O", 0.2201, 0.8185, 0.9613], ["Zr", 0.2056, 0.9846, 0.7902], ["Zr", 0.6694, 0.1548, 0.93], ["O", 0.9857, 0.9894, 0.9589], ["Ta", 0.1881, 0.4969, 0.703], ["Ta", 0.3768, 0.1355, 0.877], ["O", 0.8411, 0.1969, 0.959], ["Ta", 0.1534, 0.4176, 0.8135], ["O", 0.3241, 0.6352, 0.9599], ["O", 0.0839, 0.8907, 0.8264], ["O", 0.4449, 0.8559, 0.7232], ["Zr", 0.8636, 0.8381, 0.8114], ["O", 0.5107, 0.177, 0.9083], ["O", 0.5009, 0.2064, 0.8437], ["O", 0.6014, 0.4807, 0.8416], ["O", 0.9985, 0.0331, 0.674], ["O", 0.1279, 0.5084, 0.9075], ["O", 0.6466, 0.7641, 0.8444], ["O", 0.8578, 0.0612, 0.7315], ["O", 0.6809, 0.3301, 0.6776], ["Zr", 0.7956, 0.492, 0.8321], ["O", 0.8462, 0.3489, 0.9114], ["O", 0.1535, 0.5341, 0.7795], ["O", 0.663, 0.1643, 0.7223], ["O", 0.7728, 0.6507, 0.7861], ["O", 0.1525, 0.1716, 0.7261], ["O", 0.0513, 0.2785, 0.8446], ["O", 0.3297, 0.4443, 0.8197], ["O", 0.3294, 0.2523, 0.9026], ["Ta", 0.4822, 0.3405, 0.9328], ["O", 0.8491, 0.7043, 0.8458], ["O", 0.8617, 0.4775, 0.7449], ["Ta", 0.8862, 0.0893, 0.7745], ["O", 0.4048, 0.0332, 0.7968], ["O", 0.0669, 0.714, 0.9119], ["O", 0.0124, 0.3355, 0.7221], ["O", 0.1208, 0.5281, 0.8407], ["O", 0.6101, 0.0012, 0.8384], ["Zr", 0.6105, 0.1447, 0.8111], ["O", 0.8378, 0.1669, 0.6787], ["Zr", 0.0276, 0.3431, 0.9389], ["O", 0.2526, 0.9482, 0.876], ["O", 0.758, 0.9245, 0.7939], ["O", 0.7062, 0.5876, 0.7254], ["O", 0.7054, 0.0563, 0.8962], ["O", 0.6561, 0.8492, 0.6725], ["O", 0.67, 0.807, 0.958], ["O", 0.0137, 0.2358, 0.9], ["O", 0.5466, 0.0157, 0.9588], ["O", 0.0056, 0.9882, 0.7817], ["Ta", 0.7059, 0.9419, 0.8635], ["O", 0.0493, 0.2578, 0.7863], ["O", 0.5296, 0.324, 0.731], ["Zr", 0.4927, 0.6906, 0.9305], ["O", 0.3855, 0.1967, 0.6744], ["O", 0.3073, 0.463, 0.7272], ["Zr", 0.0816, 0.1435, 0.8723], ["O", 0.8279, 0.7262, 0.6733], ["Zr", 0.4334, 0.3355, 0.8173], ["Ta", 0.0125, 0.1641, 0.7013], ["O", 0.3802, 0.2029, 0.9608], ["Ta", 0.6745, 0.4931, 0.7619], ["O", 0.1681, 0.3286, 0.9608], ["Ta", 0.0414, 0.6021, 0.7653], ["Zr", 0.6512, 0.6265, 0.876], ["O", 0.2972, 0.2004, 0.7824], ["O", 0.8434, 0.6746, 0.9571], ["Zr", 0.0301, 0.7953, 0.8736], ["O", 0.494, 0.4576, 0.7743], ["O", 0.6842, 0.8157, 0.9006], ["Ta", 0.6702, 0.6915, 0.6956], ["O", 0.801, 0.3148, 0.8401], ["O", 0.8908, 0.0069, 0.849], ["O", 0.0168, 0.521, 0.9577], ["O", 0.1463, 0.329, 0.6755], ["O", 0.9948, 0.475, 0.6768], ["O", 0.4963, 0.496, 0.9564], ["O", 0.6559, 0.8013, 0.7266], ["Zr", 0.8389, 0.3424, 0.7059], ["O", 0.2635, 0.1908, 0.8475], ["Zr", 0.851, 0.8452, 0.9334], ["Zr", 0.9778, 0.3915, 0.8716], ["O", 0.8388, 0.7012, 0.9011], ["Zr", 0.3432, 0.3082, 0.7429], ["Zr", 0.2667, 0.8456, 0.7167], ["O", 0.9169, 0.5477, 0.8716], ["Zr", 0.8466, 0.5325, 0.9233], ["O", 0.956, 0.5847, 0.802], ["O", 0.5191, 0.5454, 0.6753], ["O", 0.4725, 0.5576, 0.8991], ["O", 0.5108, 0.0255, 0.6767], ["O", 0.6662, 0.3494, 0.9549], ["O", 0.7603, 0.1555, 0.7824], ["Ta", 0.501, 0.1726, 0.7017], ["O", 0.6457, 0.3518, 0.795], ["O", 0.0156, 0.9571, 0.8941], ["O", 0.6474, 0.4579, 0.9056], ["O", 0.1928, 0.8397, 0.6768], ["Ta", 0.2096, 0.691, 0.9321], ["O", 0.301, 0.6279, 0.6747], ["O", 0.1398, 0.8062, 0.7608], ["Zr", 0.6387, 0.9614, 0.7084], ["O", 0.3465, 0.0527, 0.7275], ["O", 0.3802, 0.7727, 0.9112], ["O", 0.1468, 0.6252, 0.7252]]}, "structure_after_r2scan": {"lattice_angstrom": [[9.567, 5.524, 0.0], [-9.567, 5.524, 0.0], [0.0, 0.0, 44.201]], "sites_fractional": [["Ga", 0.9999, 0.501, 0.6359], ["Ga", 0.169, 0.8358, 0.6372], ["Ga", 0.9988, 0.0005, 0.6332], ["Ga", 0.1642, 0.3332, 0.6336], ["Ga", 0.3294, 0.6641, 0.6348], ["Ga", 0.3373, 0.1718, 0.6336], ["Ga", 0.501, 0.5044, 0.6343], ["Ga", 0.6655, 0.8379, 0.6316], ["Ga", 0.4987, 0.0029, 0.6338], ["Ga", 0.6681, 0.3371, 0.6351], ["Ga", 0.8333, 0.6745, 0.6351], ["Ga", 0.8324, 0.1676, 0.6353], ["N", 0.1647, 0.6679, 0.621], ["N", 0.3322, 0.0019, 0.6202], ["N", 0.1687, 0.1687, 0.6203], ["N", 0.3319, 0.4989, 0.6201], ["N", 0.4939, 0.8332, 0.6202], ["N", 0.5044, 0.3401, 0.6199], ["N", 0.6661, 0.6704, 0.619], ["N", 0.8334, 0.0039, 0.6191], ["N", 0.6677, 0.1697, 0.6202], ["N", 0.8345, 0.5058, 0.6217], ["N", 0.0037, 0.8362, 0.6208], ["N", 0.9979, 0.3339, 0.62], ["Ga", 0.1661, 0.6669, 0.5767], ["Ga", 0.3326, 0.9996, 0.5762], ["Ga", 0.1673, 0.1672, 0.5759], ["Ga", 0.3334, 0.4999, 0.576], ["Ga", 0.4984, 0.8331, 0.5759], ["Ga", 0.5012, 0.3347, 0.576], ["Ga", 0.6668, 0.6666, 0.5755], ["Ga", 0.8336, 0.0013, 0.5755], ["Ga", 0.6673, 0.1672, 0.5762], ["Ga", 0.8337, 0.501, 0.5768], ["Ga", 0.001, 0.8334, 0.5765], ["Ga", 0.9993, 0.3334, 0.5761], ["N", 0.0, 0.5, 0.5615], ["N", 0.1667, 0.8333, 0.5615], ["N", 0.0, 0.0, 0.5615], ["N", 0.1667, 0.3333, 0.5615], ["N", 0.3333, 0.6667, 0.5615], ["N", 0.3333, 0.1667, 0.5615], ["N", 0.5, 0.5, 0.5615], ["N", 0.6667, 0.8333, 0.5615], ["N", 0.5, 0.0, 0.5615], ["N", 0.6667, 0.3333, 0.5615], ["N", 0.8333, 0.6667, 0.5615], ["N", 0.8333, 0.1667, 0.5615], ["Ga", 0.0, 0.5, 0.5173], ["Ga", 0.1667, 0.8333, 0.5173], ["Ga", 0.0, 0.0, 0.5173], ["Ga", 0.1667, 0.3333, 0.5173], ["Ga", 0.3333, 0.6667, 0.5173], ["Ga", 0.3333, 0.1667, 0.5173], ["Ga", 0.5, 0.5, 0.5173], ["Ga", 0.6667, 0.8333, 0.5173], ["Ga", 0.5, 0.0, 0.5173], ["Ga", 0.6667, 0.3333, 0.5173], ["Ga", 0.8333, 0.6667, 0.5173], ["Ga", 0.8333, 0.1667, 0.5173], ["N", 0.1667, 0.6667, 0.5028], ["N", 0.3333, 1.0, 0.5028], ["N", 0.1667, 0.1667, 0.5028], ["N", 0.3333, 0.5, 0.5028], ["N", 0.5, 0.8333, 0.5028], ["N", 0.5, 0.3333, 0.5028], ["N", 0.6667, 0.6667, 0.5028], ["N", 0.8333, 1.0, 0.5028], ["N", 0.6667, 0.1667, 0.5028], ["N", 0.8333, 0.5, 0.5028], ["N", 0.0, 0.8333, 0.5028], ["N", 1.0, 0.3333, 0.5028], ["Ga", 0.1667, 0.6667, 0.4585], ["Ga", 0.3333, 1.0, 0.4585], ["Ga", 0.1667, 0.1667, 0.4585], ["Ga", 0.3333, 0.5, 0.4585], ["Ga", 0.5, 0.8333, 0.4585], ["Ga", 0.5, 0.3333, 0.4585], ["Ga", 0.6667, 0.6667, 0.4585], ["Ga", 0.8333, 1.0, 0.4585], ["Ga", 0.6667, 0.1667, 0.4585], ["Ga", 0.8333, 0.5, 0.4585], ["Ga", 0.0, 0.8333, 0.4585], ["Ga", 1.0, 0.3333, 0.4585], ["N", 0.0, 0.5, 0.444], ["N", 0.1667, 0.8333, 0.444], ["N", 0.0, 0.0, 0.444], ["N", 0.1667, 0.3333, 0.444], ["N", 0.3333, 0.6667, 0.444], ["N", 0.3333, 0.1667, 0.444], ["N", 0.5, 0.5, 0.444], ["N", 0.6667, 0.8333, 0.444], ["N", 0.5, 0.0, 0.444], ["N", 0.6667, 0.3333, 0.444], ["N", 0.8333, 0.6667, 0.444], ["N", 0.8333, 0.1667, 0.444], ["Ga", 0.0, 0.5, 0.3997], ["Ga", 0.1667, 0.8333, 0.3997], ["Ga", 0.0, 0.0, 0.3997], ["Ga", 0.1667, 0.3333, 0.3997], ["Ga", 0.3333, 0.6667, 0.3997], ["Ga", 0.3333, 0.1667, 0.3997], ["Ga", 0.5, 0.5, 0.3997], ["Ga", 0.6667, 0.8333, 0.3997], ["Ga", 0.5, 0.0, 0.3997], ["Ga", 0.6667, 0.3333, 0.3997], ["Ga", 0.8333, 0.6667, 0.3997], ["Ga", 0.8333, 0.1667, 0.3997], ["N", 0.1667, 0.6667, 0.3853], ["N", 0.3333, 1.0, 0.3853], ["N", 0.1667, 0.1667, 0.3853], ["N", 0.3333, 0.5, 0.3853], ["N", 0.5, 0.8333, 0.3853], ["N", 0.5, 0.3333, 0.3853], ["N", 0.6667, 0.6667, 0.3853], ["N", 0.8333, 1.0, 0.3853], ["N", 0.6667, 0.1667, 0.3853], ["N", 0.8333, 0.5, 0.3853], ["N", 0.0, 0.8333, 0.3853], ["N", 1.0, 0.3333, 0.3853], ["H", 0.3333, 1.0, 0.3622], ["H", 0.1667, 0.1667, 0.3622], ["H", 0.3333, 0.5, 0.3622], ["H", 0.5, 0.8333, 0.3622], ["H", 0.6667, 0.6667, 0.3622], ["H", 0.6667, 0.1667, 0.3622], ["H", 0.8333, 0.5, 0.3622], ["H", 0.0, 0.8333, 0.3622], ["H", 1.0, 0.3333, 0.3622], ["Ga", 0.0007, 0.4994, 0.0008], ["Ga", 0.1709, 0.8302, 0.9996], ["Ga", 0.9994, 0.997, 0.9997], ["Ga", 0.1691, 0.3296, 0.001], ["Ga", 0.329, 0.6589, 0.0026], ["Ga", 0.3363, 0.1684, 0.9995], ["Ga", 0.4999, 0.496, 0.9996], ["Ga", 0.6644, 0.8285, 0.0003], ["Ga", 0.5001, 0.9977, 0.9997], ["Ga", 0.6683, 0.332, 0.9988], ["Ga", 0.8346, 0.6645, 0.0005], ["Ga", 0.8291, 0.163, 0.0006], ["N", 0.1658, 0.6629, 0.0159], ["N", 0.3343, 0.0004, 0.0137], ["N", 0.1666, 0.1614, 0.0144], ["N", 0.335, 0.495, 0.0155], ["N", 0.4979, 0.8289, 0.0142], ["N", 0.5036, 0.3334, 0.0145], ["N", 0.6665, 0.6629, 0.0145], ["N", 0.8307, 0.9966, 0.0142], ["N", 0.6655, 0.166, 0.015], ["N", 0.8339, 0.4981, 0.0144], ["N", 0.0033, 0.8311, 0.0139], ["N", 0.9996, 0.3307, 0.0144], ["Ga", 0.1662, 0.6663, 0.0594], ["Ga", 0.3336, 0.0004, 0.0581], ["Ga", 0.1668, 0.1657, 0.0585], ["Ga", 0.3339, 0.499, 0.0592], ["Ga", 0.5001, 0.8333, 0.0586], ["Ga", 0.5009, 0.3337, 0.0584], ["Ga", 0.6664, 0.6658, 0.0586], ["Ga", 0.833, 0.9997, 0.0585], ["Ga", 0.6665, 0.1672, 0.0586], ["Ga", 0.833, 0.4994, 0.0585], ["Ga", 0.0008, 0.8331, 0.0583], ["Ga", 0.9999, 0.3332, 0.0586], ["N", 0.0, 0.5, 0.0732], ["N", 0.1667, 0.8333, 0.0732], ["N", 0.0, 0.0, 0.0732], ["N", 0.1667, 0.3333, 0.0732], ["N", 0.3333, 0.6667, 0.0732], ["N", 0.3333, 0.1667, 0.0732], ["N", 0.5, 0.5, 0.0732], ["N", 0.6667, 0.8333, 0.0732], ["N", 0.5, 0.0, 0.0732], ["N", 0.6667, 0.3333, 0.0732], ["N", 0.8333, 0.6667, 0.0732], ["N", 0.8333, 0.1667, 0.0732], ["Ga", 0.0, 0.5, 0.1175], ["Ga", 0.1667, 0.8333, 0.1175], ["Ga", 0.0, 0.0, 0.1175], ["Ga", 0.1667, 0.3333, 0.1175], ["Ga", 0.3333, 0.6667, 0.1175], ["Ga", 0.3333, 0.1667, 0.1175], ["Ga", 0.5, 0.5, 0.1175], ["Ga", 0.6667, 0.8333, 0.1175], ["Ga", 0.5, 0.0, 0.1175], ["Ga", 0.6667, 0.3333, 0.1175], ["Ga", 0.8333, 0.6667, 0.1175], ["Ga", 0.8333, 0.1667, 0.1175], ["N", 0.1667, 0.6667, 0.132], ["N", 0.3333, 1.0, 0.132], ["N", 0.1667, 0.1667, 0.132], ["N", 0.3333, 0.5, 0.132], ["N", 0.5, 0.8333, 0.132], ["N", 0.5, 0.3333, 0.132], ["N", 0.6667, 0.6667, 0.132], ["N", 0.8333, 1.0, 0.132], ["N", 0.6667, 0.1667, 0.132], ["N", 0.8333, 0.5, 0.132], ["N", 0.0, 0.8333, 0.132], ["N", 1.0, 0.3333, 0.132], ["Ga", 0.1667, 0.6667, 0.1763], ["Ga", 0.3333, 1.0, 0.1763], ["Ga", 0.1667, 0.1667, 0.1763], ["Ga", 0.3333, 0.5, 0.1763], ["Ga", 0.5, 0.8333, 0.1763], ["Ga", 0.5, 0.3333, 0.1763], ["Ga", 0.6667, 0.6667, 0.1763], ["Ga", 0.8333, 1.0, 0.1763], ["Ga", 0.6667, 0.1667, 0.1763], ["Ga", 0.8333, 0.5, 0.1763], ["Ga", 0.0, 0.8333, 0.1763], ["Ga", 1.0, 0.3333, 0.1763], ["N", 0.0, 0.5, 0.1908], ["N", 0.1667, 0.8333, 0.1908], ["N", 0.0, 0.0, 0.1908], ["N", 0.1667, 0.3333, 0.1908], ["N", 0.3333, 0.6667, 0.1908], ["N", 0.3333, 0.1667, 0.1908], ["N", 0.5, 0.5, 0.1908], ["N", 0.6667, 0.8333, 0.1908], ["N", 0.5, 0.0, 0.1908], ["N", 0.6667, 0.3333, 0.1908], ["N", 0.8333, 0.6667, 0.1908], ["N", 0.8333, 0.1667, 0.1908], ["Ga", 0.0, 0.5, 0.235], ["Ga", 0.1667, 0.8333, 0.235], ["Ga", 0.0, 0.0, 0.235], ["Ga", 0.1667, 0.3333, 0.235], ["Ga", 0.3333, 0.6667, 0.235], ["Ga", 0.3333, 0.1667, 0.235], ["Ga", 0.5, 0.5, 0.235], ["Ga", 0.6667, 0.8333, 0.235], ["Ga", 0.5, 0.0, 0.235], ["Ga", 0.6667, 0.3333, 0.235], ["Ga", 0.8333, 0.6667, 0.235], ["Ga", 0.8333, 0.1667, 0.235], ["N", 0.1667, 0.6667, 0.2495], ["N", 0.3333, 1.0, 0.2495], ["N", 0.1667, 0.1667, 0.2495], ["N", 0.3333, 0.5, 0.2495], ["N", 0.5, 0.8333, 0.2495], ["N", 0.5, 0.3333, 0.2495], ["N", 0.6667, 0.6667, 0.2495], ["N", 0.8333, 1.0, 0.2495], ["N", 0.6667, 0.1667, 0.2495], ["N", 0.8333, 0.5, 0.2495], ["N", 0.0, 0.8333, 0.2495], ["N", 1.0, 0.3333, 0.2495], ["H", 0.3333, 1.0, 0.2726], ["H", 0.1667, 0.1667, 0.2726], ["H", 0.3333, 0.5, 0.2726], ["H", 0.5, 0.8333, 0.2726], ["H", 0.6667, 0.6667, 0.2726], ["H", 0.6667, 0.1667, 0.2726], ["H", 0.8333, 0.5, 0.2726], ["H", 0.0, 0.8333, 0.2726], ["H", 1.0, 0.3333, 0.2726], ["O", 0.2043, 0.8031, 0.9602], ["Zr", 0.1766, 0.9729, 0.7963], ["Zr", 0.6484, 0.1468, 0.9304], ["O", 0.9669, 0.9693, 0.9591], ["Ta", 0.1834, 0.4906, 0.7041], ["Ta", 0.3495, 0.101, 0.8766], ["O", 0.8247, 0.1789, 0.9587], ["Ta", 0.1379, 0.3891, 0.8132], ["O", 0.3097, 0.6226, 0.9611], ["O", 0.0441, 0.8573, 0.8295], ["O", 0.4301, 0.8694, 0.7246], ["Zr", 0.8287, 0.8092, 0.8136], ["O", 0.4752, 0.1621, 0.9105], ["O", 0.4907, 0.1844, 0.8473], ["O", 0.5725, 0.4489, 0.8424], ["O", 0.9905, 0.0256, 0.6738], ["O", 0.11, 0.4856, 0.9072], ["O", 0.6201, 0.7364, 0.8451], ["O", 0.8408, 0.0455, 0.7307], ["O", 0.6763, 0.3263, 0.6773], ["Zr", 0.7746, 0.4718, 0.8311], ["O", 0.8312, 0.3316, 0.9105], ["O", 0.1375, 0.5112, 0.78], ["O", 0.6579, 0.1599, 0.722], ["O", 0.7483, 0.6181, 0.7902], ["O", 0.1301, 0.1544, 0.7268], ["O", 0.0346, 0.2515, 0.8448], ["O", 0.3094, 0.4048, 0.8201], ["O", 0.2824, 0.2179, 0.8974], ["Ta", 0.4399, 0.3365, 0.927], ["O", 0.8139, 0.673, 0.8479], ["O", 0.8533, 0.4688, 0.7455], ["Ta", 0.8609, 0.0612, 0.7742], ["O", 0.3852, 0.0399, 0.8001], ["O", 0.0403, 0.6848, 0.9131], ["O", 0.0037, 0.3281, 0.7222], ["O", 0.1089, 0.5014, 0.8403], ["O", 0.5789, 0.9704, 0.8391], ["Zr", 0.595, 0.1251, 0.8129], ["O", 0.8322, 0.1644, 0.6783], ["Zr", 0.009, 0.3205, 0.9381], ["O", 0.2286, 0.9121, 0.8767], ["O", 0.7292, 0.8927, 0.7927], ["O", 0.6997, 0.5946, 0.7291], ["O", 0.6774, 0.0315, 0.8976], ["O", 0.6548, 0.8448, 0.6729], ["O", 0.6528, 0.7944, 0.9582], ["O", 0.9926, 0.2083, 0.9001], ["O", 0.5289, 0.0106, 0.9593], ["O", 0.9803, 0.966, 0.7848], ["Ta", 0.6735, 0.9141, 0.8652], ["O", 0.0178, 0.2318, 0.7868], ["O", 0.5317, 0.3206, 0.7295], ["Zr", 0.4731, 0.6644, 0.9321], ["O", 0.3829, 0.1949, 0.6739], ["O", 0.2951, 0.4425, 0.7271], ["Zr", 0.0607, 0.1167, 0.8726], ["O", 0.8188, 0.7143, 0.675], ["Zr", 0.4148, 0.2958, 0.8157], ["Ta", 0.9991, 0.155, 0.7008], ["O", 0.3641, 0.2132, 0.959], ["Ta", 0.6577, 0.4729, 0.7615], ["O", 0.1576, 0.3189, 0.96], ["Ta", 0.0333, 0.5898, 0.7668], ["Zr", 0.6257, 0.5965, 0.8758], ["O", 0.2663, 0.18, 0.7808], ["O", 0.8303, 0.6608, 0.9583], ["Zr", 0.0022, 0.7629, 0.8745], ["O", 0.4749, 0.4272, 0.7736], ["O", 0.6496, 0.7785, 0.9011], ["Ta", 0.6597, 0.6843, 0.6965], ["O", 0.7814, 0.2918, 0.8397], ["O", 0.8569, 0.9816, 0.8508], ["O", 0.0072, 0.5043, 0.958], ["O", 0.138, 0.3216, 0.676], ["O", 0.9923, 0.4736, 0.6774], ["O", 0.4865, 0.4932, 0.9568], ["O", 0.6227, 0.7863, 0.7266], ["Zr", 0.8343, 0.3395, 0.7059], ["O", 0.2362, 0.1349, 0.8426], ["Zr", 0.8327, 0.8251, 0.9337], ["Zr", 0.9602, 0.3705, 0.8706], ["O", 0.8107, 0.6701, 0.9024], ["Zr", 0.3278, 0.2794, 0.7412], ["Zr", 0.247, 0.8461, 0.7198], ["O", 0.9047, 0.5287, 0.8691], ["Zr", 0.8239, 0.5079, 0.9262], ["O", 0.9436, 0.5659, 0.8031], ["O", 0.5152, 0.5365, 0.6759], ["O", 0.4399, 0.5059, 0.9025], ["O", 0.5111, 0.0234, 0.6757], ["O", 0.6813, 0.3416, 0.9566], ["O", 0.7332, 0.124, 0.7827], ["Ta", 0.4978, 0.1667, 0.7007], ["O", 0.6271, 0.3283, 0.7954], ["O", 0.9865, 0.9282, 0.8945], ["O", 0.6214, 0.4294, 0.9072], ["O", 0.1865, 0.8383, 0.6784], ["Ta", 0.1896, 0.669, 0.9321], ["O", 0.2991, 0.6198, 0.6756], ["O", 0.1294, 0.7972, 0.7646], ["Zr", 0.6238, 0.9528, 0.7084], ["O", 0.3361, 0.0627, 0.7267], ["O", 0.3601, 0.7418, 0.9109], ["O", 0.1445, 0.6218, 0.7266]]}, "definitions": "The barrier for holes is the channel's valence edge less the insulator's, and that for electrons is the insulator's conduction edge less the channel's. By our own rule, the glass's valence edge passes over one filled level for every 20 anions, which in oxides usually puts it 0.2 to 0.7 eV under the highest, and with nitrogen can put it further. Its conduction edge passes over up to as many empty levels that are spread over fewer than ten atoms.", "run_times": ["r²SCAN and HSE06 on the channel's crystal (4 atoms): 11 s on 16 vCPUs (Intel Xeon).", "melt, quench and vibrations of the glass with PET-MAD, 6 runs (96 atoms): 2,016 to 2,925 s each on 4 vCPUs (AMD EPYC).", "r²SCAN relaxation of the glass in the DFT code, 6 runs (96 atoms): 234 to 653 s each on 16 vCPUs (AMD EPYC, Intel Xeon).", "levels of the glass in the DFT code, once with HSE06 and twice with dielectric-dependent PBE0, 6 runs (96 atoms): 194 to 673 s each on 16 vCPUs (AMD EPYC, Intel Xeon).", "melt and quench of the insulator on the channel with PET-MAD, 10 runs (273 atoms): 609 to 1,527 s each on 16 vCPUs (AMD EPYC, Intel Xeon).", "r²SCAN relaxation of the stack in the DFT code, 10 runs (363 atoms): 343 to 1,102 s each on 16 vCPUs (AMD EPYC, Intel Xeon)."]}